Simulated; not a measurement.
{"formula": "PbCuOsO5", "space_group": "C2/c", "property": "altermagnetism and spin splitting", "method": {"name": "r²SCAN+U (U = 3 eV on Cu)", "program": "dft", "known_error": "Its classing of a given order agreed with a second analysis for all 137 antiferromagnets in our tests, so it is as sure as the calculated order and structure."}, "notes": ["These values belong to the calculated collinear order, which may well not be the real one, and another order would have others.", "In the calculated order, spins are parallel out to 3.44 Å, and opposed in all of the Cu–Os pairs at 3.61 Å and in none of the Os–Os pairs at 3.70 Å. The real crystal's pattern can be another.", "The values leave out spin–orbit coupling.", "The remaining notes are on the crystal's structure and ground state.", "r²SCAN+U can choose the wrong magnetic order, or give one to a crystal that really has none."], "caution": "The crystal's structure or ground state is in some doubt; see the notes after the results.", "values": {"is_altermagnet": false, "largest_spin_moment_within_a_sphere_μB": 0.27, "best_other_order_less_best_altermagnet_meV_per_magnetic_atom": -12}, "structure": {"cell": {"a": 6.944, "b": 9.46, "c": 7.398, "beta": 116.64}, "sites": [["Pb", "4e", 0, 0.3163, 0.25], ["Cu", "4e", 0, 0.6929, 0.25], ["Os", "4a", 0, 0, 0], ["O", "4e", 0, 0.0607, 0.25], ["O", "8f", 0.0918, 0.1922, 0.5864], ["O", "8f", 0.2185, 0.45, 0.9022]], "relaxed_in": "r²SCAN+U (U = 3 eV on Cu)", "starting_structure": "a calculated one from the Alexandria database"}, "ground_state": {"method": "r²SCAN+U", "program": "dft", "energy_above_hull_meV_per_atom": 49, "magnetic_order": "antiferromagnetic"}, "notes_on_the_results": {"notes": ["It isn't an altermagnet, since a translation takes one spin's atoms to the other's, which makes the two spins' bands the same at every k-point. Of the orders that were searched, the best altermagnet lies 12 meV per Cu or Os atom higher. That compares the best order of each sort on the structure and k-points of the search's rougher runs, and so leaves out what each gains by relaxing.", "The remaining notes are on the crystal's structure and ground state.", "The crystal comes out as a metal with its U, which suits insulators: a U favours moments, and an order of charges or orbitals that would open a gap can be missed.", "Spin–orbit coupling takes the ground state's density of states at the Fermi level from 0.06 to 0.10 per eV per atom."]}}